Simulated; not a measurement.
{"formula": "Bi2Sn3Te2S4", "space_group": "R-3m", "property": "phonon spectrum", "method": {"name": "harmonic phonons by finite displacements in r²SCAN+rVV10", "program": "Our DFT code for the forces and phonopy 4.13 for the interpolation, with our own scripts for the force constants and sums", "known_error": "In our tests of r²SCAN, 11 of 136 crystals with a measured structure had an imaginary mode, and in 7 crystals whose lowest mode was at 20i to 73i cm⁻¹, VASP's lay within 9 cm⁻¹ of it."}, "notes": ["The force constants are from frozen waves at 4 distinct wavevectors, on a superlattice that is at least 8 Å across.", "The zone's boundary is listed only where a wave doubles the cell.", "In a metal an imaginary mode can depend on the functional: in our test on a compound without moments, one of about 70i cm⁻¹ in r²SCAN was a real 75 in PBEsol.", "The k-points can move a metal's low modes far: in our tests a denser mesh raised one by half in one metal, and made a large imaginary one real in another.", "The dispersion's lines are in the reciprocal axes of the conventional cell, and run from Γ up to the wave that doubles the primitive cell. A point with * is interpolated, which is least sure for the lowest branches, and can make a real mode imaginary. On a superlattice under 10 Å across, a low mode with * can be off by half or more, as one was in our test of HfVGe. Without the LO–TO splitting, its longitudinal modes may be too low at ζ = 0, and any interpolated point is less sure.", "A negative frequency is an imaginary one.", "Wavevectors q are in the reciprocal axes of the conventional cell.", "The vibrations are calculated without spin–orbit coupling, which can shift them with such heavy atoms.", "The remaining notes are on the crystal's structure and ground state.", "Without spin–orbit coupling, the gap in r²SCAN+rVV10 of a compound of Pb, Bi or Po can be far wider than the real one, as it is in PbTe and Bi₂Te₃."], "caution": "Some of these results are doubtful; see the notes after them.", "values": {"has_imaginary_modes": true, "most_imaginary_frequency_cm-1": -95, "most_imaginary_at": "q = (1/2, 0, 1/2)", "highest_frequency_cm-1": 231, "optical_frequencies_at_gamma_cm-1": [-47, -47, 21, 21, 36, 43, 43, 46, 46, 58, 58, 60, 96, 100, 100, 110, 110, 126, 131, 142, 142, 160, 166, 176, 176, 194, 194, 224, 228, 228], "frequencies_at_zone_boundary_cm-1": {"q = (1/2, 0, 1/2)": [-95, -58, 40, 45, 46, 46, 49, 56, 56, 57, 63, 68, 71, 75, 80, 95, 98, 106, 108, 115, 120, 131, 132, 133, 142, 145, 162, 167, 167, 183, 186, 196, 215], "q = (0, 1/2, 1)": [-93, -57, 43, 43, 45, 47, 48, 56, 57, 57, 63, 69, 72, 76, 80, 93, 98, 108, 109, 115, 117, 130, 132, 133, 140, 145, 161, 167, 167, 183, 186, 197, 215], "q = (0, 0, 3/2)": [-41, -41, 12, 12, 18, 18, 18, 28, 42, 42, 49, 49, 58, 58, 63, 94, 94, 96, 112, 112, 126, 142, 142, 160, 160, 177, 177, 193, 193, 197, 224, 226, 230]}, "dispersion_cm-1": {"(ζ, 0, 0)": {"ζ = 0": [-47, -47, 0, 0, 0, 21, 21, 36, 43, 43, 46, 46, 58, 58, 60, 97, 100, 100, 110, 110, 126, 131, 142, 142, 160, 166, 176, 176, 194, 194, 224, 228, 228], "ζ = 1/2*": [-94, -57, 40, 45, 46, 47, 49, 56, 57, 57, 63, 68, 72, 75, 80, 96, 96, 107, 108, 115, 119, 131, 133, 133, 141, 145, 161, 167, 167, 183, 186, 197, 215], "ζ = 3/4*": [27, 30, 33, 37, 39, 42, 44, 49, 54, 59, 66, 74, 82, 96, 104, 106, 107, 117, 118, 126, 126, 139, 141, 145, 146, 154, 159, 161, 170, 180, 184, 193, 205], "ζ = 3/2": [-93, -57, 43, 43, 45, 47, 48, 56, 57, 57, 63, 69, 72, 76, 80, 93, 98, 108, 109, 115, 117, 130, 132, 133, 140, 145, 161, 167, 167, 183, 186, 197, 215]}, "(ζ, ζ, 0)": {"ζ = 0": [-47, -47, 0, 0, 0, 21, 21, 36, 43, 43, 46, 46, 58, 58, 60, 97, 100, 100, 110, 110, 126, 131, 142, 142, 160, 166, 176, 176, 194, 194, 224, 228, 228], "ζ = 1/3*": [34, 34, 45, 47, 48, 57, 57, 71, 72, 72, 75, 87, 88, 94, 94, 114, 114, 114, 117, 130, 130, 132, 132, 134, 144, 145, 150, 155, 155, 156, 157, 161, 161], "ζ = 1/2": [-93, -57, 43, 43, 45, 47, 48, 56, 57, 57, 63, 69, 72, 76, 80, 93, 98, 108, 109, 115, 117, 130, 132, 133, 140, 145, 161, 167, 167, 183, 186, 197, 215]}, "(0, 0, ζ)": {"ζ = 0": [-47, -47, 0, 0, 0, 21, 21, 36, 43, 43, 46, 46, 58, 58, 60, 97, 100, 100, 110, 110, 126, 131, 142, 142, 160, 166, 176, 176, 194, 194, 224, 228, 228], "ζ = 3/4*": [-44, -44, 8, 8, 12, 20, 20, 32, 42, 42, 47, 47, 58, 58, 62, 96, 97, 97, 111, 111, 126, 142, 142, 153, 160, 172, 177, 177, 194, 194, 223, 229, 231], "ζ = 3/2": [-41, -41, 12, 12, 18, 18, 18, 28, 42, 42, 49, 49, 58, 58, 63, 94, 94, 96, 112, 112, 126, 142, 142, 160, 160, 177, 177, 193, 193, 197, 224, 226, 230]}}, "density_of_states": {"bin_width_cm-1": 20, "percent_of_modes": [1, 9, 15, 11, 7, 15, 11, 12, 10, 5, 2, 0], "percent_imaginary": 2.2}, "mean_frequency_cm-1": null, "zero_point_energy_meV_per_atom": null, "vibrational_entropy_J_per_K_mol_atoms": null, "isochoric_heat_capacity_J_per_K_mol_atoms": null}, "structure": {"cell": {"a": 4.175, "c": 60.435}, "sites": [["Bi", "6c", 0, 0, 0.4437], ["Sn", "3a", 0, 0, 0], ["Sn", "6c", 0, 0, 0.2792], ["Te", "6c", 0, 0, 0.193], ["S", "6c", 0, 0, 0.0806], ["S", "6c", 0, 0, 0.3603]], "relaxed_in": "r²SCAN+rVV10", "starting_structure": "a calculated one, made by putting other elements into a structure from the Materials Project or the Crystallography Open Database and relaxing it with the learned potential PET-OMat"}, "ground_state": {"method": "r²SCAN+rVV10", "program": "our DFT code", "energy_above_hull_meV_per_atom": 55, "magnetic_order": "none"}, "notes_on_the_results": {"notes": ["No Born charges could be had, so the LO–TO splitting is left out near Γ, and the top of each band of modes may be too low. So may the highest frequency, and any gap between the bands may be too wide or not be real.", "There are imaginary modes at 4 of the 4 wavevectors that were calculated. The lowest calculated mode is 95i cm⁻¹ at q = (1/2, 0, 1/2). It has 72% of its kinetic energy on S and 25% on Sn, and moves the atoms mostly perpendicular to c. S moves furthest. So the crystal, as calculated, would distort at 0 K, unless zero-point motion prevents it. Heat can make such a structure stable, which harmonic phonons can't show.", "The sums over the modes don't count as values, since they need every mode to be real. With every imaginary mode, which is 2.2% of all, taken as a real one of the same size, the sums over the zone give a mean frequency of 105 cm⁻¹, a zero-point energy of 19.6 meV per atom, and at 298 K an entropy of 46.0 and a heat capacity of 24.3 J/(K·mol of atoms).", "It's calculated as a metal, without LO–TO splitting, so if the real crystal has a gap, the top of each band of modes may be too low."]}, "run_times": {"this_property": ["Our DFT code, r²SCAN+rVV10 single point (11 atoms, 200 k-points): 21 s on 4 vCPUs (AMD EPYC).", "Our DFT code, r²SCAN+rVV10 single point, 42 runs: from 13 s (11 atoms, 200 k-points) to 61 s (22 atoms, 100 k-points) on 16 vCPUs (AMD EPYC), summing to 24 min.", "phonopy, phonon spectrum and thermal properties from given force constants (11 atoms): 2 s on 4 vCPUs (AMD EPYC).", "phonopy, phonon density of states from given force constants (11 atoms): 2 s on 4 vCPUs (AMD EPYC).", "phonopy, phonon dispersion from given force constants (11 atoms): 1 s on 4 vCPUs (AMD EPYC).", "Together these used 6.5 vCPU-hours."]}}